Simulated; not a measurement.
{"formula": "HfTi5Rh6", "space_group": "Immm", "property": "orbital make-up of the electronic states", "method": {"name": "r²SCAN, with Löwdin's projections of the states", "program": "our DFT code", "known_error": "In our tests on 61 crystals, our DFT code and VASP agreed within 0.05 eV on a centre and 1 point on a share nine times in ten, but another choice of orbitals often changes a share by 10 to 60% of itself, and typically moves a centre by 0.1 eV, or by 0.3 for an early metal's d and 0.7 for a metal's p."}, "notes": ["Our DFT code projects the states on free atoms' orbitals, made orthogonal by Löwdin's method, and our own script averages over energy, so counts and shares are approximate.", "A shell's centre is the mean energy of the middle 80% of its filled states, over all its element's atoms, and its marks are the means around their 10% and 90% points. Its count includes its share of the bonds, so a formally empty shell has one too.", "Energies are from the Fermi level, and states are counted down to −12 eV, or −17 for Hf 5d and Ti 3d. A shell may have gaps between its marks, so its centre is a mean and needn't be a level. Weight in a distant band can pull a mark far out, and the centre too.", "Densities of states are of both spins, and are converged to about 5%, except beside narrow peaks and in dips. Those at the Fermi level are averaged over about 0.1 eV, so beside a steep edge they take in its tail.", "The rest of the states lies in shells that aren't named, such as most elements' outer s, or in no orbital, as between the atoms. Most metals' empty p shells aren't projected on, so their neighbours' counts and shares take in part of that weight.", "These states are calculated without spin–orbit coupling, which would split Hf 5d."], "caution": "The crystal's structure or ground state is in some doubt; see the notes after the results.", "values": {"filled_shells": {"Hf 5d": {"electrons_per_atom": 3.0, "centre_eV": -2.64, "lower_mark_eV": -4.8, "upper_mark_eV": -0.3}, "Ti 3d": {"electrons_per_atom": 2.8, "centre_eV": -2.45, "lower_mark_eV": -4.7, "upper_mark_eV": -0.3}, "Rh 4d": {"electrons_per_atom": 8.3, "centre_eV": -3.28, "lower_mark_eV": -4.7, "upper_mark_eV": -1.7}}, "states_at_the_fermi_level_per_eV_per_atom": 0.78, "mean_states_per_eV_per_atom_in_ranges_from_the_fermi_level": {"−1.5 to 0 eV": 0.61, "−0.3 to 0 eV": 0.82, "0 to 0.3 eV": 0.69, "0 to 1.5 eV": 1.18}, "shares_at_the_fermi_level_percent": {"Ti 3d": 55, "Rh 4d": 23, "Hf 5d": 7, "the rest": 15}, "states_at_the_fermi_level_per_eV_per_atom_of_its_element": {"Hf 5d": 0.68, "Ti 3d": 1.03, "Rh 4d": 0.36}}, "structure": {"cell": {"a": 4.224, "b": 6.9, "c": 12.445}, "sites": [["Hf", "2a", 0, 0, 0], ["Ti", "2d", 0.5, 0, 0.5], ["Ti", "4i", 0, 0, 0.3186], ["Ti", "4j", 0.5, 0, 0.1562], ["Rh", "4h", 0, 0.2163, 0.5], ["Rh", "8l", 0, 0.2719, 0.168]], "relaxed_in": "r²SCAN", "starting_structure": "a calculated one from the Alexandria database"}, "ground_state": {"method": "r²SCAN", "program": "our DFT code", "energy_above_hull_meV_per_atom": 22, "magnetic_order": "antiferromagnetic"}, "notes_on_the_results": {"notes": ["Within 1.5 eV of the Fermi level the density of states, per eV and atom and averaged over about 0.1 eV, is highest (1.68) at +1.15 eV. Within 1.5 eV of the Fermi level it is lowest (0.48) at −1.20 eV.", "The remaining notes are on the crystal's structure and ground state.", "Only some starts reach its moments, and DFT often gives such a metal moments that the real one lacks, so this one's may not be real."]}, "run_times": {"this_property": ["Our DFT code, r²SCAN single point with density of states, 2 runs (24 atoms, 135 k-points, 960-point k-mesh for the density of states, spin-polarised): 6.8 to 18 min each on 16 vCPUs (AMD EPYC)."]}}